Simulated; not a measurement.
{"formula": "Au3SnP7", "space_group": "P2_1/m", "property": "point defect", "of": {"defect": "N on P's site", "site": ["P", "4f", 0.1653, 0.0788, 0.8337]}, "method": {"name": "r²SCAN supercell at one k-point, searched from several starting structures in PBEsol, corrected for its size, and set against HSE06's band edges", "program": "VASP 6.6.1, with our DFT code for the band edges and the permittivity, and pydefect 0.10.1 for the correction"}, "notes": ["N₂ is taken as no richer than at 1000 K and 1 bar, and all else is at 0 K.", "An electron that might trap itself beside it wasn't sought. Only the nearest neighbours are listed, so longer bonds may be left out."], "caution": "Some of these results are doubtful; see the notes after them.", "values": {"host_band_gap_eV": 0.47, "stable_charges": [0], "transition_levels": [], "formation_energy_with_fermi_level_at_valence_band_top_eV": {"0": 1.71, "-1": 2.86}, "formation_energy_with_fermi_level_in_mid_gap_eV": 1.71, "growth_for_these_energies": {"favours_the_defect": "most", "chemical_potentials_from_elements_at_0_K_eV": {"N": -1.03, "P": -0.11}, "in_equilibrium_with": ["N₂ gas at 1000 K and 1 bar", "solid Au₂P₃ from the Materials Project", "solid Au₂Sn₃ from our own calculations"]}}, "structure": {"cell": {"a": 6.331, "b": 11.06, "c": 6.449, "beta": 108.72}, "sites": [["Au", "2e", 0.0715, 0.25, 0.3157], ["Au", "4f", 0.3146, 0.6, 0.6881], ["Sn", "2e", 0.69, 0.25, 0.9585], ["P", "2e", 0.2635, 0.25, 0.7146], ["P", "4f", 0.1653, 0.0788, 0.8337], ["P", "4f", 0.2004, 0.5882, 0.2908], ["P", "4f", 0.2812, 0.0917, 0.195]], "relaxed_in": "r²SCAN", "starting_structure": "a calculated one from the Materials Project"}, "ground_state": {"method": "r²SCAN", "program": "our DFT code", "energy_above_hull_meV_per_atom": 0, "magnetic_order": "none"}, "notes_on_the_results": {"notes": ["Charges from +2 to −2 were calculated, in a supercell of 66 atoms whose images lie 10.4 Å apart. There, at one mean-value k-point, away from Γ, VASP relaxed 20 defect structures with PBEsol, and then, with r²SCAN, the best at each charge that the defect held. A relaxation stops, often at its first step in the second functional, once it is predicted to gain under 4 meV more in the first or 8 meV in the second, and that gain is counted. One that runs out of steps may have up to 50 meV left. The size correction (after Kumagai and Oba) uses a static permittivity of 16.7 to 19.2 by axis, from our DFT code's perturbation theory with r²SCAN. That functional gives this crystal a direct gap of only 0.41 eV, so the permittivity is a rough one, from a coarse k-mesh that avoids the points of high symmetry. Of three sites it is on the one that is lowest at a charge of 0, by 0.45 and 0.50 eV in PBEsol. Its other charges were started only there, and on another site its levels may differ. Of the four sites that P has, only three were calculated.", "Aligned by the mean electrostatic potential, HSE06's valence-band top lies 0.25 eV below r²SCAN's, and its conduction-band bottom 0.09 eV above r²SCAN's, whose gap is 0.13 eV with the supercell's settings. These values leave out spin–orbit coupling, which widens the ground state's gap by 0.02 eV. Unless it is said below, a deep level stays put while those edges move, so its depth changes by that edge's shift.", "The defect is neutral at every Fermi level, with no level in the gap.", "At a charge of 0, it has 3 P at 1.75 to 1.81 Å, where P had 3 P at 2.20 Å and 1 Au at 2.50 Å (of which 1 Au is now 3.53 Å away), and lies 0.5 Å off the site.", "With the Fermi level at the valence-band top, the formation energy is 4.34 eV at a charge of +2, 3.86 eV at +1 and 3.80 eV at −2. By these runs those charges are never stable, and in a larger cell the defect may not keep them.", "The remaining notes are on the crystal's structure and ground state.", "In r²SCAN, a gap as narrow as this crystal's is often half the real one, or less."], "on_the_method": {"known_error": "This sort of defect wasn't checked systematically, but donors' levels deeper than 0.1 eV were 0.4 eV from measured ones on average, and anion vacancies' 0.6 eV; formation energies were 0.5 eV off for Schottky and Frenkel pairs, nearly all in halides, and a like calculation of neutral oxygen vacancies was 0.8 eV off."}}, "run_times": {"this_property": ["Our DFT code, r²SCAN single point (22 atoms, 24 k-points): 18 s on 4 vCPUs (AMD EPYC).", "Our DFT code, HSE06 single point with band energies, 3 runs (22 atoms, 40 k-points): from 3.0 min (bands at 4 k-points) to 4.3 min (bands at 10 k-points) on 32 vCPUs (AMD EPYC), summing to 12 min.", "Our DFT code, r²SCAN single point with band energies (22 atoms, 48 k-points, bands at 4 k-points): 10 s on 16 vCPUs (AMD EPYC).", "Our DFT code, r²SCAN DFPT permittivity and Born charges with their ground state (22 atoms, 18 k-points): 3.5 min on 16 vCPUs (AMD EPYC).", "Our DFT code, r²SCAN DFPT Γ-point phonons with their ground state (22 atoms, 18 k-points): 26 min on 16 vCPUs (AMD EPYC).", "pydefect, finite-size charge corrections, 18 runs: 2 to 3 s each on 4 vCPUs (AMD EPYC), summing to 37 s.", "Its runs, timed or not, include those on the perfect crystal, and any on an element, but not those behind its hull of competing phases."]}}